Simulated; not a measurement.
{"formula": "CaTi2WO8", "space_group": "C2/m", "property": "effective masses", "method": {"name": "r²SCAN without spin–orbit coupling or phonons, as the bare bands' conductivity masses, averaged over each edge's carriers at 300 K", "program": "The DFT code and BoltzTraP2 26.3.1", "known_error": "In our tests against HSE06 with spin–orbit coupling, r²SCAN's mean masses were 8% off for the electrons of 12 semiconductors and 13% off for the holes of nine, which were mostly too light."}, "notes": ["A carrier's mass is the harmonic mean over directions.", "The distance to the next band is the least at one k-point, among the states within 0.1 eV of the edge.", "Coordinates of k are in the reciprocal axes of the conventional cell.", "The remaining notes are on the crystal's structure and ground state.", "The gap in r²SCAN is typically 20 to 30% too narrow, by our tests."], "values": {"electron_mass_mₑ": 1.6, "electron_masses_by_direction_mₑ": {"along b": 1.0, "at 15° from [101]": 2.1, "at 10° from [10−1]": 2.3}, "electron_density_of_states_mass_mₑ": 2.1, "effective_density_of_conduction_states_at_300_K_per_cm3": 7.5e+19, "conduction_bottom_at": "zone-boundary point k = (0, 0, 0.5)", "distance_to_the_next_conduction_band_eV": 0.17, "hole_mass_mₑ": 2.2, "hole_masses_by_direction_mₑ": {"along b": 1.8, "at 14° from the normal to the bc plane": 2.2, "at 14° from c": 2.8}, "hole_density_of_states_mass_mₑ": 2.2, "effective_density_of_valence_states_at_300_K_per_cm3": 8e+19, "valence_top_at": "Γ", "distance_to_the_next_valence_band_eV": 0.38}, "structure": {"cell": {"a": 7.043, "b": 6.386, "c": 6.456, "beta": 95.4}, "sites": [["Ca", "2a", 0, 0, 0], ["Ti", "4i", 0.4573, 0, 0.7697], ["W", "2c", 0, 0, 0.5], ["O", "4i", 0.2721, 0, 0.5326], ["O", "4i", 0.3259, 0, 0.9931], ["O", "8j", 0, 0.2099, 0.2873]], "relaxed_in": "r²SCAN", "starting_structure": "a calculated one from the Alexandria database"}, "ground_state": {"method": "r²SCAN", "program": "dft", "energy_above_hull_meV_per_atom": 121, "magnetic_order": "none"}, "run_times": {"this_property": ["r²SCAN single point with band energies (12 atoms, 64 k-points, bands at 115 k-points): 21 s on 4 vCPUs (AMD EPYC).", "r²SCAN single point with band energies, 4 runs (12 atoms, 64 k-points): from 6 s (bands at 270 k-points) to 10 s (bands at 320 k-points) on 16 vCPUs (AMD EPYC), summing to 33 s.", "BoltzTraP2, band interpolation and Boltzmann transport (12 atoms, 4 bands, 641 irreducible k-points): 10 s on 4 vCPUs (AMD EPYC).", "Together these used 11 vCPU-minutes."]}}